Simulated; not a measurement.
{"formula": "Na2(OH)F", "space_group": "P2_1/m", "property": "electric field gradients and quadrupole couplings", "method": {"name": "r²SCAN+rVV10", "program": "dft", "known_error": "In our tests on 74 crystals, 83 quadrupole couplings of various elements lay typically 10% from the measured ones, and within 25% four times in five, though small ones can be far off."}, "notes": ["The gradients are for atoms at rest. Vzz is the tensor's principal value of largest size. A coupling is the size of eQVzz/h, for the isotope's tabulated quadrupole moment Q (Stone, IAEA, INDC(NDS)-0833, 2021). A site's number counts its element's sites in the structure's order.", "Our tests had no ²H. Where water or a CH₃, NH₃ or NH₄ group turns, a measured coupling is an average, and can be far smaller.", "The remaining notes are on the crystal's structure and ground state.", "The gap in r²SCAN+rVV10 is typically 20 to 30% too narrow, by our tests."], "values": {"sites": {"Na1": {"Vzz_1e21_V_per_m2": 0.99, "asymmetry": 0.04, "Vzz_axis": "towards a neighbouring O", "isotope": "23Na", "quadrupole_coupling_size_MHz": 2.5, "highest_NQR_line_MHz": 1.25}, "Na2": {"Vzz_1e21_V_per_m2": 1.07, "asymmetry": 0.12, "Vzz_axis": "towards a neighbouring F", "isotope": "23Na", "quadrupole_coupling_size_MHz": 2.68, "highest_NQR_line_MHz": 1.34}, "O": {"Vzz_1e21_V_per_m2": 15.4, "asymmetry": 0.1, "isotope": "17O", "quadrupole_coupling_size_MHz": 9.52, "highest_NQR_line_MHz": 2.85}, "H": {"Vzz_1e21_V_per_m2": 4.71, "asymmetry": 0.05, "isotope": "2H", "quadrupole_coupling_size_MHz": 0.325, "highest_NQR_line_MHz": 0.248}, "F": {"Vzz_1e21_V_per_m2": -1.44, "asymmetry": 0.08}}}, "structure": {"cell": {"a": 5.568, "b": 3.328, "c": 6.553, "beta": 116.85}, "sites": [["Na", "2e", 0.1997, 0.25, 0.4544], ["Na", "2e", 0.2287, 0.25, 0.9601], ["O", "2e", 0.7417, 0.25, 0.2708], ["H", "2e", 0.5783, 0.25, 0.2862], ["F", "2e", 0.7611, 0.25, 0.7709]], "relaxed_in": "r²SCAN+rVV10", "starting_structure": "a calculated one from the Alexandria database"}, "ground_state": {"method": "r²SCAN+rVV10", "program": "dft", "energy_above_hull_meV_per_atom": 50, "magnetic_order": "none"}, "run_times": {"this_property": ["r²SCAN+rVV10 single point with electric field gradients (10 atoms, 360 k-points): 21 s on 4 vCPUs (Intel Xeon)."]}}